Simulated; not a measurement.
{"title": "First ligand exchange, on hydroxylated wurtzite ZnO(0001), with 5.6 bridging OH per nm²: SiH₂Cl₂ binds at O–H and loses Cl as HCl", "sort": "first ligand exchange", "process": "Steps of this sort occur in a precursor's half-cycle of atomic layer deposition. These molecules and this surface are one of many combinations that were calculated for comparison, and need not be a working process.", "equation": "O–H* + SiH₂Cl₂ → O–SiH₂Cl* + HCl", "notation": "A star marks what is bound to the surface.", "surface": "hydroxylated wurtzite ZnO(0001), with 5.6 bridging OH per nm²", "molecules": ["SiH₂Cl₂, dichlorosilane (DCS)", "HCl, hydrogen chloride"], "series": [{"series": "on several surfaces: SiH₂Cl₂ binds at X–H and loses Cl as HCl", "what_changes": "the surface", "here": "hydroxylated wurtzite ZnO(0001), with 5.6 bridging OH per nm²"}, {"series": "on hydroxylated wurtzite ZnO(0001), with 5.6 bridging OH per nm²: SiH₂L₂ binds at O–H and loses L as HL", "what_changes": "the ligand L", "here": "Cl"}, {"series": "on hydroxylated wurtzite ZnO(0001), with 5.6 bridging OH per nm²: a precursor of Si binds at O–H and loses Cl as HCl", "what_changes": "the rest of the precursor", "here": "SiH₂Cl₂"}], "method": {"slab": "The slab was cut from the bulk crystal, with 4 bilayers, of which the lowest 2 are held. It has one OH for every two top Zn, at places that were sought with the learned potential PET-MAD and ranked in r²SCAN+rVV10. Its back has H on half of the O, which fills its bands. The cell has r²SCAN+rVV10's own lattice constants. The slab is undoped, so the field of the crystal's spontaneous polarisation isn't screened by carriers. For this record DFT relaxed all but the 54 held atoms of the slab's 114 (Zn₄₈H₁₂O₅₄), in a periodic cell of 11.17 by 11.17 Å at 120° (1.08 nm²) that is 27.5 Å high.", "dft": "Plane-wave PAW DFT in our DFT code, with a cutoff of 540 eV (around which the plane waves fade out), the Γ point alone, Gaussian smearing of 0.01 eV and a dipole correction. Each gas is one molecule in a box, at the same cutoff. Structures were converged on r²SCAN+rVV10's own forces, to 0.03 eV/Å unless a doubt says otherwise, by our optimiser, in which a learned potential only chooses the next point. Each energy is then a single point with a search for lower electronic states, magnetic ones included. The values in HSE06-D3(BJ), rev-vdW-DF2, RPBE and ωB97M-V are such single points on r²SCAN+rVV10's structures, and not those methods' own minima or saddles. RPBE has no dispersion term, so can put a state that dispersion binds, as it does a large adsorbed molecule, far too high.", "search": "Paths were searched with the potential PET-MAD (PET-MAD-S 1.6, learned from r²SCAN without spin), with D3(BJ) added. From 8 choices of reacting atoms it relaxed 224 poses with the bonds half made, tried to climb from 44 of them to saddles, and drove the bonds from 20 other starts, and found 6 paths, repeats included. The choices were of these sorts: at an OH bonded to three Zn, with that group's own hydrogen; at an OH bonded to three Zn, with the proton of a neighbour, an OH bonded to three Zn; at an O atom bonded to four Zn, with the proton of a neighbour, an OH bonded to three Zn. A second learned potential made 99 further searches for saddles and relaxed 200 poses of the adsorbed gas. 4 of the lowest paths were then tried in DFT. The record gives one that runs downhill from the gas if there is one, and otherwise the lowest, preferring those without side reactions. Each saddle has a negative curvature in DFT, and was followed down on both sides. A lower path, or another reaction altogether, may exist. Any barrier between the gas and the path's start wasn't searched for in DFT.", "zero_point_terms": "They are harmonic, from the vibrations of 14 atoms at and around the reacting bonds, with all the others held. Each is for r²SCAN+rVV10's own states, and needn't suit a method whose value is between others.", "warnings": "The optimiser's points go through the program's interface for dynamics, which can warn of a trajectory's energy whenever the search jumps to an unrelated structure. A real change of electronic state at a given structure shows against its single point, and is then listed as a doubt."}, "known_errors": ["This sort of step missed our check against measurements. Against 4 measured apparent activation energies, of silanes with silica's OH and of water with Al–CH₃, with zero-point terms added, r²SCAN+rVV10 was off by 0.27 eV on average (31% of their mean size), and too low in 2. On the same structures the error was 0.26 eV (30%) in HSE06-D3(BJ), 0.28 eV (33%) in rev-vdW-DF2, 0.48 eV (56%) in RPBE. Of 5 differences over 0.3 eV between those cases, r²SCAN+rVV10 had the right sign in 3, and was off by 0.45 eV (55%) on average. One reference was measured in supercritical CO₂, and one is our slope through two measured rates. No barrier of a metal precursor, or on a nitride, was checked. As a rough test of energies, one molecule's ligand exchanges in r²SCAN+rVV10 released this share of a whole cycle's measured heat, which includes the film's condensation: 72% for Al₂O₃.", "In 97 random steps of this kind, searched with one potential, a second search with twice the tries found a path more than 0.1 eV lower, or one with no barrier, in 16, where barriers averaged 0.9 eV. Three slower ones hadn't ended, and neither search can find a mechanism that wasn't among its routes.", "On our structures, mostly of non-metals, VASP's single points repeated 133 of r²SCAN+rVV10's barriers to 0.008 eV on average (1% of their mean size), and 159 reaction energies to 0.012 eV (1%). A finer k-mesh moved such values by under 0.01 eV on average (under 1%), and by 0.17 eV at most.", "Energies are electronic ones, extrapolated to no smearing, with no zero-point, thermal or entropy terms and no spin–orbit coupling. They hold for this slab and coverage, and the slab's size wasn't varied for this case."], "reacting_bonds": {"site_and_mechanism": "at an OH bonded to three Zn, with the proton of a neighbour, an OH bonded to three Zn", "bonds_to_form": ["H109–Cl118", "Si115–O106"], "bonds_to_break": ["O103–H109", "Si115–Cl118"], "pairs_that_the_search_drew_together": ["H112–O103"], "bonds_free_to_break_or_stay": ["O106–H112"]}, "outcome": "One saddle was found on the path. After that the atoms had to be dragged into the product's bonding, and fell out of it when they were let go, so the path's end is no minimum. The path's end lies 0.40 eV above the saddle, so the whole step needs more than its barrier. The path's largest rise is from intermediate 1 to the products apart.", "values": [{"quantity": "barrier, for a part of the step", "definition": "The energy of the saddle less that of the path's start.", "eV": {"HSE06-D3(BJ)": 0.24, "rev-vdW-DF2": 0.21, "RPBE": 0.23, "ωB97M-V": 0.25}, "zero_point_term_to_add_eV": {"r²SCAN+rVV10": -0.01}}, {"quantity": "saddle's energy from the gas, for a part of the step", "definition": "The energy of the saddle less that of the reactants apart. It's negative where the saddle lies below the gas's level.", "eV": {"r²SCAN+rVV10": -1.35, "HSE06-D3(BJ)": -1.5, "rev-vdW-DF2": -1.13, "RPBE": -0.14, "ωB97M-V": -1.32}, "agreement": "The slab's 4 methods with dispersion agree on the sign, and span 0.37 eV, or 27% of r²SCAN+rVV10's value. RPBE, without dispersion, has the same sign as r²SCAN+rVV10.", "zero_point_term_to_add_eV": {"r²SCAN+rVV10": 0.08}}, {"quantity": "largest rise", "definition": "Each method's own largest rise from one state to a later one, between the reactants and the products, among the states that it calculated. In r²SCAN+rVV10 it's from intermediate 1 to the products apart.", "eV": {"r²SCAN+rVV10": 2.21, "HSE06-D3(BJ)": 2.26, "rev-vdW-DF2": 1.96, "RPBE": 1.46, "ωB97M-V": 2.15}, "agreement": "The slab's 4 methods with dispersion span 0.30 eV, or 14% of r²SCAN+rVV10's value.", "zero_point_term_to_add_eV": {"r²SCAN+rVV10": -0.15}}, {"quantity": "adsorption energy", "definition": "The energy of the path's start less that of the reactants apart. It's negative where the gas binds. In that state O106–Si115 formed already, though none of the step's bonds has parted. Only places near the reacting sites were searched.", "eV": {"r²SCAN+rVV10": -1.57, "HSE06-D3(BJ)": -1.74, "rev-vdW-DF2": -1.34, "RPBE": -0.36, "ωB97M-V": -1.57}, "agreement": "The slab's 4 methods with dispersion agree on the sign, and span 0.40 eV, or 25% of r²SCAN+rVV10's value. RPBE, without dispersion, has the same sign as r²SCAN+rVV10.", "zero_point_term_to_add_eV": {"r²SCAN+rVV10": 0.09}}, {"quantity": "reaction energy", "definition": "The energy of the products apart less that of the reactants apart. It's negative where the step releases energy. The surface after was relaxed from this path's end, and may not be in its lowest form.", "eV": {"r²SCAN+rVV10": -0.75, "HSE06-D3(BJ)": -0.9, "rev-vdW-DF2": -0.68, "RPBE": -0.27, "ωB97M-V": -0.81}, "agreement": "The slab's 4 methods with dispersion agree on the sign, and span 0.22 eV, or 29% of r²SCAN+rVV10's value. RPBE, without dispersion, has the same sign as r²SCAN+rVV10.", "zero_point_term_to_add_eV": {"r²SCAN+rVV10": -0.08}}], "notes": ["Where two minima follow each other on the path, the saddle between them wasn't located. They can differ in conformation or in bonding.", "A separate search over sites and conformers found no product of this equation alone that lies more than 0.05 eV below this path's.", "The first path began above the adsorbed complex, and had its top at -0.74 eV from the reactants apart in r²SCAN+rVV10. So the potential also drove the step's bonds from that complex, and DFT tried the lowest of those paths. This record gives the second path. The first's last energy is -0.56 eV.", "No rate is given, since the barrier or the vibrations that were calculated don't support one."], "states": {"about": "All of these are r²SCAN+rVV10's, unless a key names another method. An atom's number is its place in the cell, and a bonded neighbour is any atom within about 1.3 times the sum of the covalent radii, which at a saddle can be a mere contact. Energies count from the surface before the step, with any arriving gas far away. An imaginary wavenumber is from DFT's curvature along a direction that the optimiser's model gave, so its size is a lower limit. Stiff vibrations are the harmonic ones above 1300 cm⁻¹, of the atoms around the reacting bonds alone. A slab's gap and edges are those of the whole thin slab at its k-points, surface states and underside included, so they aren't the material's own. Where a molecule has no bound empty level, its LUMO is a state of its box. The dipole is the whole cell's, and is positive where its positive end is on top.", "in_order": [{"state": "the surface before the step", "is": "a minimum", "lengths_Å": {"O103–H109": 0.96, "H112–O103": 3.36, "O106–H112": 0.96}, "stiff_vibrations_per_cm": [3830, 3832], "bonded_neighbours_Å": {"O103": "H109 0.96, Zn97 2.09, Zn92 2.20, Zn95 2.20", "O106": "H112 0.96, Zn102 2.09, Zn92 2.20, Zn94 2.21", "H109": "O103 0.96", "H112": "O106 0.96"}, "bader_charges_e": {"O103": -1.25, "O106": -1.25, "H109": 0.54, "H112": 0.54}, "gap_eV": {"r²SCAN+rVV10": 1.57, "HSE06-D3(BJ)": 2.86}, "band_edges_from_the_vacuum_eV": {"r²SCAN+rVV10": {"highest_filled": -4.23, "lowest_empty": -2.67}, "HSE06-D3(BJ)": {"highest_filled": -4.99, "lowest_empty": -2.13}}, "dipole_e_Å": 0.35}, {"state": "the arriving gas", "is": "a molecule of SiH₂Cl₂", "lengths_Å": {"Si115–Cl118": 2.04}, "stiff_vibrations_per_cm": [2266, 2280], "bonded_neighbours_Å": {"Si115": "H116 1.47, H117 1.47, Cl118 2.04, Cl119 2.04", "Cl118": "Si115 2.04"}, "bader_charges_e": {"Si115": 2.91, "Cl118": -0.78}, "homo_lumo_gap_eV": {"r²SCAN+rVV10": 7.38, "HSE06-D3(BJ)": 8.02}}, {"state": "the path's start", "is": "a minimum", "energy_eV": -1.57, "lengths_Å": {"H109–Cl118": 3.82, "Si115–O106": 1.75, "O103–H109": 0.96, "Si115–Cl118": 2.15, "H112–O103": 1.76, "O106–H112": 0.99}, "stiff_vibrations_per_cm": [2051, 2248, 3231, 3815], "bonded_neighbours_Å": {"O103": "H109 0.96, Zn92 2.07, Zn97 2.08", "O106": "H112 0.99, Si115 1.75, Zn102 2.03", "H109": "O103 0.96", "H112": "O106 0.99", "Si115": "H116 1.47, H117 1.50, O106 1.75, Cl118 2.15, Cl119 2.31", "Cl118": "Si115 2.15"}, "bader_charges_e": {"O103": -1.25, "O106": -1.44, "H109": 0.56, "H112": 0.63, "Si115": 2.95, "Cl118": -0.78, "sum over the atoms from the gas": 0.01}, "gap_eV": {"r²SCAN+rVV10": 1.63, "HSE06-D3(BJ)": 2.94}, "dipole_e_Å": -0.82, "other_bonds_since_the_reactants": "Zn92–O106, Zn94–O106 and Zn95–O103 parted"}, {"state": "the saddle", "is": "a saddle", "energy_eV": -1.35, "lengths_Å": {"H109–Cl118": 3.61, "Si115–O106": 1.71, "O103–H109": 0.96, "Si115–Cl118": 2.37, "H112–O103": 1.64, "O106–H112": 1.01}, "angles_deg": {"O103–H109–Cl118": 70, "Si115–Cl118–H109": 85, "Cl118–Si115–O106": 84, "H112–O106–Si115": 115}, "imaginary_wavenumber_per_cm": 122, "stiff_vibrations_per_cm": [1305, 2093, 2258, 2917, 3818], "bonded_neighbours_Å": {"O103": "H109 0.96, Zn92 2.07, Zn97 2.08", "O106": "H112 1.01, Si115 1.71, Zn102 2.06", "H109": "O103 0.96", "H112": "O106 1.01", "Si115": "H116 1.47, H117 1.50, O106 1.71, Cl119 2.19, Cl118 2.37", "Cl118": "Si115 2.37, Zn96 2.66"}, "bader_charges_e": {"O103": -1.25, "O106": -1.47, "H109": 0.56, "H112": 0.64, "Si115": 2.94, "Cl118": -0.75}, "gap_eV": {"r²SCAN+rVV10": 1.62, "HSE06-D3(BJ)": 2.93}, "dipole_e_Å": -0.69, "other_bonds_since_the_reactants": "Zn96–Cl118 formed, and Zn92–O106, Zn94–O106 and Zn95–O103 parted"}, {"state": "intermediate 1", "is": "a minimum", "energy_eV": -2.97, "lengths_Å": {"H109–Cl118": 5.12, "Si115–O106": 1.59, "O103–H109": 0.96, "Si115–Cl118": 4.6, "H112–O103": 1.02, "O106–H112": 1.52}, "stiff_vibrations_per_cm": [1650, 2210, 2219, 2667, 3842], "bonded_neighbours_Å": {"O103": "H109 0.96, H112 1.02, Zn92 2.06", "O106": "Si115 1.59, Zn102 1.98", "H109": "O103 0.96", "H112": "O103 1.02", "Si115": "H117 1.48, H116 1.48, O106 1.59, Cl119 2.10", "Cl118": "Zn97 2.37, Zn91 2.71"}, "bader_charges_e": {"O103": -1.22, "O106": -1.55, "H109": 0.58, "H112": 0.66, "Si115": 3.0, "Cl118": -0.7}, "gap_eV": {"r²SCAN+rVV10": 1.64, "HSE06-D3(BJ)": 2.95}, "dipole_e_Å": -0.29, "other_bonds_since_the_reactants": "Zn91–Cl118 and Zn97–Cl118 formed, and Zn92–O106, Zn94–O106, Zn95–O103 and Zn97–O103 parted"}, {"state": "the path's end", "is": "no minimum, but the point to which the atoms were dragged", "energy_eV": -0.94, "lengths_Å": {"H109–Cl118": 1.28, "Si115–O106": 1.58, "O103–H109": 2.81, "Si115–Cl118": 3.64, "H112–O103": 0.97, "O106–H112": 1.97}, "other_bonds_since_the_reactants": "Zn92–O106, Zn94–O106 and Zn95–O103 parted"}, {"state": "the surface after the step", "is": "a minimum", "lengths_Å": {"Si115–O106": 1.58, "H112–O103": 0.97, "O106–H112": 2.14}, "stiff_vibrations_per_cm": [2173, 2205, 3710], "bonded_neighbours_Å": {"O103": "H112 0.97, Zn97 2.04, Zn92 2.05", "O106": "Si115 1.58, Zn102 1.95", "H112": "O103 0.97", "Si115": "H117 1.48, H116 1.49, O106 1.58, Cl119 2.12"}, "bader_charges_e": {"O103": -1.25, "O106": -1.56, "H112": 0.58, "Si115": 2.99}, "gap_eV": {"r²SCAN+rVV10": 1.61, "HSE06-D3(BJ)": 2.92}, "band_edges_from_the_vacuum_eV": {"r²SCAN+rVV10": {"highest_filled": -5.24, "lowest_empty": -3.63}, "HSE06-D3(BJ)": {"highest_filled": -6.05, "lowest_empty": -3.13}}, "dipole_e_Å": -0.25, "other_bonds_since_the_reactants": "Zn92–O106, Zn94–O106 and Zn95–O103 parted"}, {"state": "the leaving gas", "is": "a molecule of HCl", "lengths_Å": {"H109–Cl118": 1.28}, "stiff_vibrations_per_cm": [2969], "bonded_neighbours_Å": {"H109": "Cl118 1.28", "Cl118": "H109 1.28"}, "bader_charges_e": {"H109": 0.29, "Cl118": -0.29}, "homo_lumo_gap_eV": {"r²SCAN+rVV10": 7.77, "HSE06-D3(BJ)": 8.29}}]}, "structures": {"about": "Positions in Å of the reacting groups and the atoms that hold them, with the vacuum along +z. The slab is periodic in its plane, so two bonded atoms may be printed a cell apart. The minima and saddles are r²SCAN+rVV10's.", "the path's start": "Zn92 0.73 8.13 15.43; Zn96 -4.95 8.01 15.67; Zn97 -1.87 9.52 15.41; Zn102 -2.00 6.40 15.24; O103 -0.50 8.94 16.87; O106 -1.51 6.47 17.20; H109 -0.24 9.50 17.61; H112 -1.15 7.38 17.35; Si115 -2.83 5.94 18.23; H116 -2.03 5.65 19.44; H117 -3.17 4.91 17.19; Cl118 -3.66 7.92 18.24; Cl119 -4.70 5.12 19.30", "the saddle": "Zn92 0.74 8.13 15.40; Zn96 -4.92 8.02 15.75; Zn97 -1.89 9.53 15.41; Zn102 -2.00 6.40 15.25; O103 -0.48 8.99 16.84; O106 -1.36 6.55 17.20; H109 -0.25 9.50 17.63; H112 -1.12 7.53 17.22; Si115 -2.39 6.04 18.47; H116 -1.82 6.51 19.75; H117 -1.98 4.62 18.22; Cl118 -3.54 8.06 18.03; Cl119 -4.34 5.22 19.06", "the surface after the step": "Zn92 0.70 8.14 15.45; Zn96 -4.94 8.02 15.57; Zn97 -1.83 9.53 15.38; Zn102 -2.00 6.44 15.37; O103 -0.37 9.26 16.78; O106 -1.69 6.71 17.28; H112 -0.73 8.62 17.41; Si115 -2.44 6.11 18.53; H116 -3.68 6.84 18.93; H117 -1.57 5.91 19.71; Cl119 -3.17 4.17 18.10"}, "run_times": ["search for the step's paths with the learned potential PET-MAD and D3(BJ) (119 atoms): 8,048 s on 16 vCPUs (AMD EPYC).", "first guesses at the step's saddles with the learned potential PET-MAD and D3(BJ) (119 atoms): 465 s on 16 vCPUs (AMD EPYC).", "searches for saddles and their ends with a learned potential, and not DFT, 2 runs (119 atoms): 41 to 180 s each on one shared H100.", "relaxations with a learned potential, and not DFT, 2 runs (117 to 119 atoms): 27 to 53 s each on one shared H100.", "checks of the proposed structures with the learned potential PET-MAD and D3(BJ), 2 runs (119 atoms): 35 to 92 s each on 8 vCPUs (AMD EPYC).", "r²SCAN+rVV10 relaxation in our DFT code, with the learned potential PET-MAD choosing the steps, 9 runs (114 to 119 atoms): 33 to 169 s each on 16 vCPUs (AMD EPYC, AMD EPYC 9755, Intel Xeon).", "r²SCAN+rVV10 single point in our DFT code, with a search for lower electronic states, 17 runs (114 to 119 atoms): 41 to 131 s each on 16 vCPUs (AMD EPYC, AMD EPYC 9755, Intel Xeon).", "r²SCAN+rVV10 relaxation of a molecule in our DFT code, with the learned potential PET-MAD choosing the steps, 3 runs (2 to 5 atoms): 12 to 21 s each on 8 vCPUs (AMD EPYC, AMD EPYC 9755).", "r²SCAN+rVV10 single point of a molecule in our DFT code, with a search for lower electronic states, 3 runs (2 to 5 atoms): 14 to 29 s each on 8 vCPUs (AMD EPYC, AMD EPYC 9755).", "r²SCAN+rVV10 search for saddles and their ends in our DFT code, with the learned potential PET-MAD choosing the steps, 2 runs (119 atoms): 1,603 to 2,184 s each on 16 vCPUs (AMD EPYC, AMD EPYC 9755).", "search for the lowest product with the learned potential PET-MAD and D3(BJ) (119 atoms): 480 s on 16 vCPUs (AMD EPYC).", "relaxations with the learned potential PET-MAD and D3(BJ) (117 atoms): 114 s on 16 vCPUs (AMD EPYC).", "rev-vdW-DF2 single point in our DFT code, with a search for lower electronic states, 2 runs (114 to 117 atoms): 47 to 48 s each on 16 vCPUs (AMD EPYC).", "RPBE single point in our DFT code, with a search for lower electronic states, 2 runs (114 to 117 atoms): 33 to 48 s each on 16 vCPUs (AMD EPYC).", "HSE06-D3(BJ) single point in our DFT code, with a search for lower electronic states (117 atoms): 203 s on 16 vCPUs (AMD EPYC).", "ωB97M-V single point in our DFT code, with a search for lower electronic states (117 atoms): 816 s on 16 vCPUs (Intel Xeon).", "rev-vdW-DF2 single point of a molecule in our DFT code, with a search for lower electronic states, 3 runs (2 to 5 atoms): 10 to 21 s each on 8 vCPUs (AMD EPYC, AMD EPYC 9755).", "RPBE single point of a molecule in our DFT code, with a search for lower electronic states, 3 runs (2 to 5 atoms): 5 to 18 s each on 8 vCPUs (AMD EPYC, AMD EPYC 9755).", "HSE06-D3(BJ) single point of a molecule in our DFT code, with a search for lower electronic states, 3 runs (2 to 5 atoms): 10 to 29 s each on 8 vCPUs (AMD EPYC, AMD EPYC 9755).", "ωB97M-V single point of a molecule in our DFT code, with a search for lower electronic states, 3 runs (2 to 5 atoms): 29 to 60 s each on 8 vCPUs (AMD EPYC, AMD EPYC 9755).", "HSE06-D3(BJ) single point in our DFT code, with a search for lower electronic states (114 atoms): 16 s on one H200.", "ωB97M-V single point in our DFT code, with a search for lower electronic states (114 atoms): 21 s on one H200.", "rev-vdW-DF2 single points on 4 structures in our DFT code, with a search for lower electronic states, 2 runs (119 atoms): 252 to 303 s each on 16 vCPUs (AMD EPYC, AMD EPYC 9755).", "RPBE single points on 4 structures in our DFT code, with a search for lower electronic states, 2 runs (119 atoms): 218 to 245 s each on 16 vCPUs (AMD EPYC 9755, Intel Xeon).", "HSE06-D3(BJ) single points on 4 structures in our DFT code, with a search for lower electronic states (119 atoms): 1,074 s on 16 vCPUs (AMD EPYC).", "ωB97M-V single points on 4 structures in our DFT code, with a search for lower electronic states (119 atoms): 7,212 s on 16 vCPUs (Intel Xeon).", "r²SCAN+rVV10 force constants by finite differences in our DFT code, 9 runs (114 to 119 atoms): 477 to 1,943 s each on 16 vCPUs (AMD EPYC, AMD EPYC 9755, Intel Xeon).", "r²SCAN+rVV10 force constants by finite differences in our DFT code, 3 runs (2 to 5 atoms): 22 to 102 s each on 8 vCPUs (AMD EPYC, AMD EPYC 9755).", "search for paths from the adsorbed complex with the learned potential PET-MAD and D3(BJ) (119 atoms): 1,800 s on 8 vCPUs (AMD EPYC).", "r²SCAN+rVV10 search for a saddle in our DFT code, with the learned potential PET-MAD choosing the steps, 2 runs (119 atoms): 129 to 162 s each on 16 vCPUs (AMD EPYC 9755).", "HSE06-D3(BJ) single points on 4 structures in our DFT code, with a search for lower electronic states (119 atoms): 58 s on one H100.", "ωB97M-V single points on 4 structures in our DFT code, with a search for lower electronic states (119 atoms): 92 s on one H100."]}